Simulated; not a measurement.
{"formula": "CaNiAs", "space_group": "P6_3/mmc", "property": "optical response and colour of a metal", "method": {"name": "r²SCAN", "program": "dft", "known_error": "In our tests on 21 metals, its reflectance near 633 nm missed the measured one by 4 percentage points in the median, but by 19 to 28 in copper, TiN and AuAl₂, and in an earlier test by 38 in VN."}, "notes": ["The spectrum is that of independent particles, without local fields or spin–orbit coupling. The free electrons' damping isn't calculated, but taken as 0.1 eV. The transitions between bands are smeared by 0.1 eV, and their lifetimes, which would smooth peaks and dips, are left out.", "These are the figures of the magnetic order that is given, and can change much with that order. The plasma energy and colour can be far off if the moments are false.", "The lowest plasmon is taken as the first energy at which ε₁ rises through zero with an ε₂ under 2, or under 5 if that zero is sharp. The strongest peak of energy loss can lie far higher."], "caution": "The crystal's structure or ground state is in some doubt; see the notes after the results.", "values": {"unscreened_plasma_energy_of_free_electrons_eV": 4.53, "least_unscreened_plasma_energy_over_polarisations_eV": 1.65, "polarisation_of_plasmon_and_onset": "across c", "lowest_plasmon_eV": 2.96, "interband_onset_eV": null, "width_of_clear_window_above_plasmon_eV": 0.0, "reflectance_percent": {"450 nm": 42, "550 nm": 38, "633 nm": 52, "650 nm": 55}, "permittivity_at_633_nm": {"ε1": -1.9, "ε2": 5.0}, "dip_in_reflectance": {"wavelength_nm": 560, "reflectance_percent": 38}, "interband_ε2": {"0.5 eV": 5.3, "0.75 eV": 29, "1 eV": 7.7, "1.25 eV": 11, "1.5 eV": 15, "2 eV": 4.6, "3 eV": 5.4, "5 eV": 6.1}, "plasmonic_quality_−ε1/ε2_at_633_nm": 0.37, "colour_CIELAB": {"L*": 70, "a*": 6, "b*": 1, "C*": 6}, "sunlight_absorbed_by_an_opaque_piece_percent": 49, "daylight_through_a_10_nm_film_percent": 50, "width_of_hyperbolic_range_eV": 0.34, "absorption_of_a_small_sphere_in_water_um2_per_um3": {"400 to 700 nm": 31, "700 to 1350 nm": 6.3}, "mean_interband_ε2_from_800_to_2500_nm": 14}, "structure": {"cell": {"a": 3.984, "c": 8.423}, "sites": [["Ca", "2a", 0, 0, 0], ["Ni", "2c", "1/3", "2/3", 0.25], ["As", "2d", "1/3", "2/3", 0.75]], "relaxed_in": "r²SCAN", "starting_structure": "a calculated one from the Alexandria database"}, "ground_state": {"method": "r²SCAN", "program": "dft", "energy_above_hull_meV_per_atom": 0, "magnetic_order": "ferromagnetic", "kind_of_order_is_decided_in_this_method": false}, "notes_on_the_results": {"notes": ["A reflectance is a flat surface's at normal incidence, and the colour is that of its mirror reflection in daylight. They and ε are means over polarisations. The film is free-standing, and the sunlight is AM1.5G. The sphere is far smaller than the wavelength, and a value for a range is a mean over photon energy. The dip is the lowest clear local minimum from 390 to 750 nm, and its place is only rough.", "The crystal is so anisotropic that the film is calculated from the whole tensor of ε, and not from its mean. The film's value is the daylight that passes through flat grains which are much wider than the wavelength, averaged over all their orientations, for unpolarised light that falls face on. A single crystal 10 nm thick would pass 46 to 54%, depending on its orientation. A film whose grains are far smaller than its thickness would pass 50%, by Bruggeman's effective medium. We haven't tested either model of the grains against a measured film, and grains of a size between them can give a value outside both.", "The free electrons' plasma energy is 4.53 eV (5.4 across c and 1.7 along c). The plasmon is given for light polarised across c, where the crystal conducts best. With the transitions between bands, the lowest plasmon lies at 2.96 eV, where that polarisation's ε₁ rises through zero and ε₂, with the free electrons' part, is 2.7. With such a loss a zero counts only if its width is under a fifth of its energy, and this one's width is 0.56 eV. By axis, the lowest plasmons are: 2.96 eV across c and none under 8 eV (a zero at 0.46 eV is too damped) along c.", "Up to 8 eV, the mean ε₂ of the transitions between bands has 5 peaks, of which the lowest in energy and the most prominent are 30 at 0.8 eV, 15 at 1.4 eV, 7.3 at 4.3 eV and 8.1 at 6.7 eV. For light polarised across c, the ε₂ of the transitions between bands is already over 1 at 0.3 eV, the lowest energy that is looked at, so no onset is given. It is over 1 at the plasmon, so no clear window, in which it would stay under 1, opens there.", "At 633 nm, by axis, ε is −6.1 + 5.1i across c and 6.7 + 4.8i along c. Depending on the polarisation, it reflects 65% across c and 26% along c, a contrast of 39 points.", "Between 0.5 and 5 eV, a small sphere of it in water absorbs with its most prominent peak at 2.76 eV, where its cross-section for each volume is 52 μm² per μm³ and ε is −2.1 + 3.6i for the polarisation that absorbs most. The sphere's plasmon needs ε₁ near −3.5 and a small ε₂.", "From 0.84 eV to 1.18 eV the crystal is hyperbolic: ε₁ is negative for one polarisation and positive for another, and in both larger in size than ε₂. The loss matters least at 1.04 eV, where ε is −28 + 10i across c and 14 + 2.0i along c. Its lower end is set by the negative ε₁, and just beyond it ε is −42 + 43i across c. Its upper end is set by the negative ε₁, and just beyond it ε is −11 + 11i across c. The next widest such range is from 1.80 to 2.01 eV.", "The remaining notes are on the crystal's structure and ground state.", "The magnetic order is undecided, since the lowest states are too close to rank with confidence. DFT often gives a metal weak moments that the real one lacks, so this one's may not be real."]}, "run_times": {"this_property": ["r²SCAN single point with independent-particle optics (6 atoms, 882 k-points, 99 bands, k·p interpolation between the k-points, spin-polarised): 1.7 min on 4 vCPUs (AMD EPYC)."]}}